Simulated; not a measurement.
{"formula": "MnRuIr2", "space_group": "P4/mmm", "property": "Bader charges", "method": {"name": "r²SCAN, with Bader's analysis of the density", "program": "our DFT code", "known_error": "In our tests on over 100 crystals, our DFT code's and VASP's mean charges of an element differed by 0.01 e in the median, and by about 0.3 e at most, in perchlorates, where our DFT code's match a calculation with all the electrons."}, "notes": ["A Bader charge is not an oxidation state: in a salt it's usually smaller, and in an alloy it also counts how the atoms share the space.", "Our own script averages the atoms' charges, and gives any maximum of the density on a bond between two like atoms of a non-metal or metalloid to those atoms.", "Electrons between the atoms, as in an electride, count as an atom's unless the density has a maximum there.", "The values leave out spin–orbit coupling.", "The remaining notes are on the crystal's structure and ground state.", "r²SCAN can give a metal moments that are too large, or that the real one lacks, and can choose the wrong order."], "caution": "The crystal's structure or ground state is in some doubt; see the notes after the results.", "values": {"mean_charges_e": {"Mn": 0.92, "Ru": 0.1, "Ir": -0.51}, "mean_basin_volumes_Å3": {"Mn": 9.2, "Ru": 13.6, "Ir": 16.1}}, "structure": {"cell": {"a": 3.822, "c": 3.766}, "sites": [["Mn", "1a", 0, 0, 0], ["Ru", "1c", 0.5, 0.5, 0], ["Ir", "2e", 0, 0.5, 0.5]], "relaxed_in": "r²SCAN", "starting_structure": "a calculated one from the Alexandria database"}, "ground_state": {"method": "r²SCAN", "program": "our DFT code", "energy_above_hull_meV_per_atom": 93, "magnetic_order": "antiferromagnetic", "kind_of_order_is_decided_in_this_method": false}, "notes_on_the_results": {"notes": ["The remaining notes are on the crystal's structure and ground state.", "The magnetic order is undecided, since the lowest states are too close to rank with confidence.", "In its magnetic order, a distortion shifts atoms by up to 0.01 Å, which is averaged out in the structure that is given."]}, "run_times": {"this_property": ["Our DFT code, r²SCAN single point with Bader charges (16 atoms, 972 k-points, spin-polarised): 88 s on 16 vCPUs (Intel Xeon)."]}}